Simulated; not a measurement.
{"formula": "MoCrP", "space_group": "Pnma", "property": "magnetocrystalline anisotropy and orbital moments", "method": {"name": "r²SCAN with spin–orbit coupling, in the projected form, by second variation, summed by tetrahedra, without the spins' canting", "program": "dft", "known_error": "On 20 ferromagnetic metals in our tests, given their measured structures and orders, it had the measured easy direction for 16 and the anisotropy constant within a factor of two for 10, but another order can reverse its sign. r²SCAN has no unique form for spins that can tilt. On 60 random magnets with small cells, in the DFT code but with smearing, older PAW data and coarser k-meshes, the spin–orbit part in its multicollinear form, which we trust less, differed from the projected form's by a median of 21%, and had the other sign for 6."}, "notes": ["In the calculated order, spins are opposed in all of the Cr–Cr pairs at 2.56 Å and in none at 3.45 Å. The real crystal's pattern can be another.", "The anisotropy is for 0 K, and includes the dipolar energy. We haven't tested the orbital moments against measurements.", "The remaining notes are on the crystal's structure and ground state.", "r²SCAN puts the magnetic metals Cr, Fe and Co too low in energy beside many of their compounds, so one that has been made can seem unstable, most of all where that element is among its competing phases.", "r²SCAN can give a metal moments that are too large, or that the real one lacks, and can choose the wrong order."], "structure": {"cell": {"a": 6.208, "b": 3.452, "c": 7.257}, "sites": [["Mo", "4c", 0.0325, 0.25, 0.1665], ["Cr", "4c", 0.137, 0.25, 0.5562], ["P", "4c", 0.2589, 0.25, 0.865]], "relaxed_in": "r²SCAN", "starting_structure": "a calculated one from the Alexandria database"}, "values": {"anisotropy_constant_MJ_per_m3": 1.74, "anisotropy_energy_meV_per_magnetic_atom": 0.42, "easy_axis": "b", "hard_axis": "c", "direction_is_clear_of_the_k_point_error": true, "orbital_moments_μB": {"spins along b": {"Mo": -0.001, "Cr": 0.015}, "spins along a": {"Mo": -0.005, "Cr": 0.013}}}, "ground_state": {"method": "r²SCAN", "program": "dft", "energy_above_hull_meV_per_atom": 52, "magnetic_order": "antiferromagnetic"}, "notes_on_the_results": {"notes": ["Spin–orbit coupling is added to the collinear state by second variation. In r²SCAN the spin moments within atomic spheres are Mo ±0.03, Cr ±1.94 μB.", "The easiest direction is b. Spins along a cost 0.42 meV per magnetic atom more, and along c, the hardest, 0.52. The barrier between the first two is K = 1.74 MJ/m³, to within about 0.12 from the k-points and how they are summed.", "In meV per magnetic atom, the energy along a less that along b is made of +0.362 from spin–orbit coupling in second variation with smearing, +0.041 from removing the smearing and +0.021 from the dipolar fields between the atoms (without a sample's shape). Half the change in each element's spin–orbit energy is Mo +0.358, Cr +0.003, P +0.000. That splits what two elements cause together equally between them, and would add up to the first part if second order were exact.", "Orbital moments are means over a site's atoms, projected on orthogonalised (Löwdin) atomic orbitals, in second variation, and positive where parallel to the atom's spin.", "The dipolar part is summed over the spin density of the run without spin–orbit coupling. It leaves out each atom's field on itself, taking an atom to be all the points that lie nearest to it.", "In its projected form, r²SCAN sees the spin density only along the direction that is being tested, so a tilt of the spins away from that direction has no exchange field. Symmetry lets the spins cant when they lie along some of these directions. The projected form leaves out the energy of that canting, which can exceed the whole anisotropy, and reverse its sign.", "The finest k-mesh has 7,290 points. The directions' energies are summed on it by tetrahedra, which have no smearing but converge more slowly with the k-mesh. The density, the spin and orbital moments and the elements' shares have a Gaussian smearing of 0.1 eV. The PAW data and the cutoff, of 528 eV, are the defaults of the DFT code.", "The remaining notes are on the crystal's structure and ground state.", "Against the structure on which the magnetic orders were first compared, the lowest one's relaxation shifts atoms by up to 0.06 Å."]}, "run_times": {"this_property": ["r²SCAN single point (12 atoms, 270 k-points, spin-polarised): 1.7 min on 4 vCPUs (Intel Xeon).", "NumPy and SciPy, dipolar sum over the spin density: 13 s on 4 vCPUs (Intel Xeon).", "r²SCAN single point with force-theorem magnetic anisotropy, continued from the converged state, 2 runs (12 atoms, 270 k-points, spin-polarised): 21 min (2,160-point k-mesh for the non-self-consistent bands) and 45 min (7,290-point k-mesh for the non-self-consistent bands) on 4 vCPUs (Intel Xeon).", "Together these used 4.5 vCPU-hours."]}}